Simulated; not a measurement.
{"compound": "Mo(C20H30Si)H2", "formula": "C20H32MoSi", "g_per_mol": 396.5, "ligands_with_charges_guessed_from_their_bond_lengths": {"C20H30Si": "Cc1c(C)c(C)[c-]([Si](C)(C)[c-]2c(C)c(C)c(C)c2C)c1C, bound by 10 C in the start", "H": "[H-], bound by 1 H in the start"}, "crystal": "This packing is hypothetical. The start is the measured structure of W(C20H30Si)H2 (at 218 K, David G. Churchill et al., 2003, doi:10.1021/ja027670k; COD 4113428), with its W replaced by Mo. A real crystal of the compound, if there is one, may pack or join in another way, which would probably make it less volatile. As it's used here, it's in P-1 and is made of molecules, with 4 C20H32MoSi in a primitive cell.", "method": "Plane-wave PAW DFT in VASP 6.6.1, at 520 eV, without spin–orbit coupling. rev-vdW-DF2 relaxed the crystal, with its cell and in its starting symmetry unless a mode at Γ proved clearly unstable, and the free molecule. r²SCAN-D4, r²SCAN+rVV10 and, in all but the dearest crystals, PBE0-D4 are single points on those structures. The compound is taken to stay this crystal and to evaporate whole: melting, other crystal forms, the loss of a ligand and decomposition weren't calculated, so a value doesn't show that it can be sublimed. Each molecule is in a cube that keeps it over 9 Å from its images, with a dipole correction. The crystal's k-mesh is 2×2×1 for its energies, in a primitive cell of 10.2×13.0×15.2 Å, and repeats over at least 10.5 Å for its relaxation. PBE0's exact exchange is cut off at 7 Å in both phases. No larger or smaller molecule was tried in the vapour. Its vibrations weren't calculated, so it has no vapour pressure, and the crystal's stability is untested.", "known_errors": ["In a check against measurements, rev-vdW-DF2 met our marks for enthalpies and temperatures, but missed our mark for changes between like compounds. They're mostly halides, carbonyls, cyclopentadienyls and β-diketonates, with no amide or alkoxide. Some vibrations, single points and gases' shapes were redone after its first scores.", "On 69 measured crystals the enthalpy's mean error was 13% in rev-vdW-DF2, 13% in r²SCAN-D4, 19% in r²SCAN+rVV10 and 11% in PBE0-D4, with biases of +8%, +3%, +17% and +3%. Part of that is the measurements', as two of one compound differ by 13% on average, in the 39 that have several. In rev-vdW-DF2 the change between 92 like pairs was off by 14 kJ/mol (81% of its mean size), with the right sign in 40 of the 53 changes of 10 kJ/mol or more.", "On 29, the kelvins at which a measured pressure is reached were off by 8%, 12%, 8% and 12%, in that order of methods, and the pressures by a mean 1.0, 1.6, 1.0 and 1.7 powers of ten. For the 16 metal-organics, hypothetical packings included, log10 of the calculated pressure over the measured one averaged +1.2, +1.9, +0.1 and +2.4, and 9 M(acac)3's entropies of sublimation were 12 to 20% too high, which r²SCAN+rVV10's high enthalpies offset.", "Hypothetical packings were off by 24% in 25 enthalpies and 15% in 6 temperatures, in rev-vdW-DF2. The worst temperature, ZrBr4's, was off by -44%.", "A second DFT program, our DFT code, repeated 44 early crystals' static energies on the same structures. It differed by a mean 1.5% in r²SCAN+rVV10, but was always lower in rev-vdW-DF2: by 4 to 7% for compounds with carbon, and by up to 18% for halides.", "In small crystals, 680 eV (six tested) or finer grids (five) moved the static energies by 0.6% at most. Another 3 Å on the least vacuum and the mesh's least repeat (eleven) moved them by up to 0.3%, or 2% in SbI3. A larger cell for the vibrations moved six crystals' entropies by up to 1.6%, and their lowest optical modes by up to 7%, but in 39 whose first cell had forces of over 0.04 eV/Å it moved the entropy by up to 6%, and in 17 of those a low mode by 10 to 58%. ", "For a random 30 early molecules of over 35 atoms, a longer search of the gas's shapes, from another seed, gained at most 0.6 kJ/mol (0.3% of the static energy). "], "spin": {"net_unpaired_electrons": "0", "about": "No other spin of the crystal's own molecule was calculated."}, "sublimation": [{"change": "Mo(C20H30Si)H2, crystal → Mo(C20H30Si)H2, gas", "static_energy_kJ_per_mol": {"rev-vdW-DF2": 134.1, "r²SCAN-D4": 116.8, "r²SCAN+rVV10": 135.4, "PBE0-D4": 115.1, "range": "20.3 kJ/mol, 16% of their mean size"}, "enthalpy_at_298_K_kJ_per_mol_guessed_as_2RT_less": {"rev-vdW-DF2": 129.1, "r²SCAN-D4": 111.8, "r²SCAN+rVV10": 130.4, "PBE0-D4": 110.1, "range": "20.3 kJ/mol, 17% of their mean size"}}], "parts_of_the_first_static_energy_kJ_per_mol": {"parting_the_rigid_molecules_in_rev-vdW-DF2": 137.0, "their_relaxing_in_the_gas_in_rev-vdW-DF2": -2.9, "the_D4_term_of_r²SCAN-D4": 81.7, "the_D4_term_of_PBE0-D4": 128.8}, "in_rev-vdW-DF2": {"mean_bonds_Å": {"relaxed_crystal": {"Mo–C": 2.292}, "gas": {"Mo–C": 2.294}}, "crystal": {"density_g_per_cm3": 1.419, "short_contacts_between_molecules_Å": {"C···H": 2.58, "H···H": 2.01, "C···C": 3.57}, "space_group": "P-1", "hall_symbol": "-P 1", "cell_Å_and_degrees": [10.17, 13.017, 15.211, 102.705, 106.034, 96.397], "fractional_sites": "Mo 0.3300 0.7427 0.5862; Mo 0.8371 0.7631 0.0888; Si 0.0743 0.6681 0.4150; Si 0.7585 0.8175 0.9005; C 0.6282 0.8427 0.5402; C 0.4836 0.0105 0.6433; C 0.4350 0.5467 0.6983; C 0.2749 0.7087 0.7957; C 0.4048 0.6731 0.3750; C 0.1563 0.9459 0.5454; C 0.2860 0.4755 0.4794; C 0.0242 0.7444 0.6415; C 0.0424 0.5591 0.3031; C 0.9041 0.7175 0.3940; C 0.4744 0.8349 0.5207; C 0.4078 0.9107 0.5671; C 0.3171 0.5922 0.6471; C 0.2461 0.6660 0.6912; C 0.3701 0.7536 0.4480; C 0.2592 0.8778 0.5248; C 0.2516 0.5639 0.5461; C 0.1341 0.6854 0.6191; C 0.2333 0.7785 0.4488; C 0.1347 0.6214 0.5271; C 0.6915 0.5071 0.0857; C 0.5533 0.6978 0.1660; C 0.1969 0.7819 0.1895; C 0.0556 0.9687 0.2767; C 0.7570 0.5424 0.9018; C 0.5271 0.8549 0.0391; C 0.0777 0.7211 0.9704; C 0.8469 0.0297 0.1128; C 0.7874 0.7482 0.7871; C 0.6700 0.9285 0.8667; C 0.6747 0.6040 0.0487; C 0.6137 0.6901 0.0861; C 0.0794 0.8256 0.1355; C 0.0168 0.9098 0.1743; C 0.7084 0.6229 0.9670; C 0.6065 0.7647 0.0289; C 0.0205 0.7958 0.0342; C 0.9175 0.9352 0.0981; C 0.6647 0.7238 0.9528; C 0.9193 0.8646 0.0088; H 0.6838 0.8808 0.6154; H 0.6669 0.8913 0.4983; H 0.6562 0.7631 0.5226; H 0.4191 0.0402 0.6872; H 0.5157 0.0746 0.6125; H 0.5787 0.9957 0.6907; H 0.4882 0.5982 0.7704; H 0.5128 0.5377 0.6607; H 0.3965 0.4668 0.7048; H 0.2090 0.6569 0.8217; H 0.2523 0.7900 0.8133; H 0.3842 0.7115 0.8354; H 0.4320 0.7113 0.3226; H 0.3181 0.6063 0.3353; H 0.4951 0.6399 0.4077; H 0.2008 0.0048 0.6150; H 0.0601 0.8992 0.5462; H 0.1262 0.9910 0.4915; H 0.3978 0.4726 0.5027; H 0.2591 0.4833 0.4066; H 0.2286 0.3969 0.4767; H 0.0700 0.8196 0.6974; H 0.9554 0.6947 0.6671; H 0.9576 0.7638 0.5794; H 0.1279 0.5165 0.2969; H 0.0110 0.5930 0.2415; H 0.9532 0.4994 0.2991; H 0.8215 0.6522 0.3898; H 0.8800 0.7356 0.3241; H 0.8996 0.7892 0.4460; H 0.3907 0.8305 0.6961; H 0.4955 0.7221 0.6306; H 0.7106 0.5272 0.1628; H 0.7798 0.4724 0.0717; H 0.5966 0.4447 0.0526; H 0.4422 0.6594 0.1390; H 0.5602 0.7819 0.2033; H 0.6073 0.6580 0.2184; H 0.2974 0.8241 0.1891; H 0.1888 0.6959 0.1576; H 0.2003 0.7921 0.2639; H 0.1053 0.9209 0.3232; H 0.9641 0.9902 0.2964; H 0.1296 0.0439 0.2915; H 0.8053 0.4858 0.9389; H 0.8345 0.5789 0.8746; H 0.6690 0.4953 0.8398; H 0.4153 0.8228 0.0238; H 0.5639 0.9087 0.1114; H 0.5340 0.9033 0.9893; H 0.1857 0.7559 0.9778; H 0.0175 0.7059 0.8954; H 0.0798 0.6433 0.9878; H 0.8098 0.0359 0.1751; H 0.7571 0.0257 0.0517; H 0.9195 0.1048 0.1245; H 0.8589 0.8041 0.7689; H 0.6862 0.7300 0.7304; H 0.8284 0.6735 0.7859; H 0.6384 0.9811 0.9211; H 0.5768 0.8930 0.8045; H 0.7434 0.9797 0.8455; H 0.8261 0.8025 0.2009; H 0.9184 0.6771 0.1455"}, "gas": {"Mo(C20H30Si)H2": {"search": "The learned potential OrbMol-v2 relaxed 24 shaken starts, with any groups turned, and no other isomer tried. DFT relaxed the shape that it has in the crystal's start, and the potential's lowest. They ended within 0.3 kJ/mol.", "ligand_atoms_at_bonding_distance": "Mo has 10 C and 2 H", "dipole_D": 0.84, "structure_Å": "Mo 0.461 0.308 0.396; Si -1.574 -1.049 -1.351; C 1.941 3.139 -1.027; C -0.309 3.644 1.138; C 3.149 -1.751 1.301; C 0.949 -1.213 3.508; C 1.032 0.838 -2.942; C -2.684 1.698 0.634; C 1.760 -2.314 -1.427; C -1.889 -1.409 2.206; C -1.356 -1.817 -3.057; C -3.404 -1.357 -1.030; C 0.719 2.296 -0.834; C -0.292 2.525 0.144; C 1.681 -1.599 1.049; C 0.687 -1.358 2.041; C 0.314 1.204 -1.678; C -1.360 1.589 -0.061; C 1.036 -1.805 -0.216; C -0.610 -1.402 1.423; C -1.006 0.754 -1.215; C -0.411 -1.699 -0.002; H 2.285 3.569 -0.076; H 1.725 3.975 -1.717; H 2.772 2.560 -1.450; H -0.875 3.373 2.039; H -0.783 4.540 0.697; H 0.707 3.922 1.451; H 3.480 -1.130 2.144; H 3.739 -1.463 0.420; H 3.388 -2.803 1.540; H 0.192 -0.583 3.995; H 1.931 -0.758 3.696; H 0.935 -2.202 4.000; H 0.672 1.454 -3.787; H 0.895 -0.211 -3.221; H 2.114 1.010 -2.842; H -2.563 1.830 1.720; H -3.313 0.816 0.470; H -3.247 2.570 0.252; H 2.686 -1.749 -1.615; H 1.145 -2.262 -2.331; H 2.040 -3.375 -1.289; H -1.795 -0.798 3.116; H -2.148 -2.438 2.520; H -2.739 -1.018 1.638; H -0.389 -1.671 -3.550; H -2.130 -1.393 -3.720; H -1.540 -2.902 -2.986; H -3.783 -1.111 -0.032; H -3.602 -2.428 -1.201; H -3.996 -0.789 -1.767; H 0.652 1.094 1.900; H 2.110 0.747 0.471"}}}, "run_times": ["r²SCAN single point on a molecule, to choose its spin, in VASP (54 atoms): 86 s on 16 vCPUs (AMD EPYC).", "rev-vdW-DF2 relaxation of a crystal and its cell in VASP (216 atoms): 2,927 s on 32 vCPUs (AMD EPYC).", "single points on a crystal, up to r²SCAN+rVV10, in VASP (216 atoms): 929 s on 32 vCPUs (Intel Xeon).", "single points on a crystal, up to PBE0, in VASP (216 atoms): 5,562 s on 32 vCPUs (Intel Xeon).", "rev-vdW-DF2 single point on a molecule in its crystal's shape, in VASP, 2 runs (54 atoms): 122 to 153 s each on 16 vCPUs (AMD EPYC).", "a search of a molecule's shapes, with the learned potential OrbMol-v2 (54 atoms): 111 s on 8 vCPUs (Intel Xeon).", "rev-vdW-DF2 relaxation of a molecule in VASP, 2 runs (54 atoms): 1,593 to 1,654 s each on 16 vCPUs (AMD EPYC).", "single points on a molecule, up to r²SCAN+rVV10, in VASP (54 atoms): 476 s on 16 vCPUs (Intel Xeon).", "single points on a molecule, up to PBE0, in VASP (54 atoms): 461 s on 16 vCPUs (AMD EPYC)."]}